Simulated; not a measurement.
{"formula": "Sc(HCO2)3", "space_group": "R-3c", "property": "band gap", "method": {"name": "HSE06, without phonons or spin–orbit coupling, but for the values that name the coupling", "program": "dft"}, "notes": ["HSE06's band edges were sought on its k-mesh, at points where the ground state's bands lie at or near their edges, and where its own levels pointed to a narrower gap. So a place that symmetry doesn't fix is usually taken from those bands, and is only rough.", "Coordinates of k are in the reciprocal axes of the conventional cell."], "values": {"band_gap_eV": 5.55, "gap_type": "indirect, but nearly direct", "valence_top_at": "near k = (0.49, 0.51, 0.19)", "conduction_bottom_at": "zone-boundary point k = (0.5, 0.5, 0)", "least_direct_gap_eV": 5.56, "least_direct_gap_at": "zone-boundary point k = (0.5, 0.5, 0)", "band_gap_with_spin_orbit_eV": 5.54}, "structure": {"cell": {"a": 10.343, "c": 9.05}, "sites": [["Sc", "6b", 0, 0, 0], ["H", "18e", 0.3283, 0, 0.25], ["C", "18e", 0.2223, 0, 0.25], ["O", "36f", 0.0183, 0.1759, 0.372]], "relaxed_in": "r²SCAN+rVV10", "starting_structure": "a measured one from the Crystallography Open Database"}, "ground_state": {"method": "r²SCAN+rVV10", "program": "dft", "energy_above_hull_meV_per_atom": 123, "band_gap_eV": 4.18, "magnetic_order": "none"}, "notes_on_the_results": {"notes": ["At their nearest, the two edges' k-points lie 0.13 Å⁻¹ apart.", "The gap with spin–orbit coupling is HSE06's, less the 0.01 eV that the coupling takes from the gap in r²SCAN on this structure.", "The remaining notes are on the crystal's structure and ground state.", "Its volume ends 6% smaller than in the measured structure from which it began. The calculation leaves out thermal and zero-point expansion."], "on_the_method": {"known_error": "In our tests on crystals other than halides to which it gave 4 to 6 eV, HSE06 missed 14 measured band gaps by 0.4 eV on average, nearly always too narrow, and 28 edges of absorption by as much, either way."}}, "run_times": {"this_property": ["HSE06 single point with band energies (26 atoms, 3×3×3 k-mesh, bands at 4 k-points): 18 s on 16 vCPUs (AMD EPYC).", "r²SCAN single point, 2 runs (26 atoms): 9 s (54 k-points) and 14 s (175 k-points) on 4 vCPUs (AMD EPYC).", "r²SCAN single point with band energies (26 atoms, 54 k-points, bands at 41 k-points): 7 s on 16 vCPUs (AMD EPYC).", "r²SCAN single point with band energies (26 atoms, 54 k-points, bands at 16 k-points): 13 s on 4 vCPUs (AMD EPYC).", "r²SCAN+SOC single point with band energies (26 atoms, 54 k-points, with a search for the band edges over many further k-points): 14 s on 16 vCPUs (AMD EPYC).", "Together these used 13 vCPU-minutes.", "Of these, the runs added for a study of the band edges with spin–orbit coupling (methods run: r²SCAN, r²SCAN+SOC) used 8.0 vCPU-minutes.", "A calculation may also rest on runs that weren't added for it."]}}